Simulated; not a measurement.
{"formula": "Na3Ce2PaSe6", "space_group": "C2/m", "property": "orbital make-up of the electronic states", "method": {"name": "r²SCAN+rVV10, with Löwdin's projections of the states", "program": "our DFT code", "known_error": "In our tests on 61 crystals, our DFT code and VASP agreed within 0.05 eV on a centre and 1 point on a share nine times in ten, but another choice of orbitals often changes a share by 10 to 60% of itself, and typically moves a centre by 0.1 eV, or by 0.3 for an early metal's d and 0.7 for a metal's p."}, "notes": ["Our DFT code projects the states on free atoms' orbitals, made orthogonal by Löwdin's method, and our own script averages over energy, so counts and shares are approximate.", "A shell's centre is the mean energy of the middle 80% of its filled states, over all its element's atoms, and its marks are the means around their 10% and 90% points. Its count includes its share of the bonds, so a formally empty shell has one too.", "Energies are from the Fermi level, and states are counted down to −12 eV, or −17 for Ce 5d, Pa 6d and Se 4p. A shell may have gaps between its marks, so its centre is a mean and needn't be a level. Weight in a distant band can pull a mark far out, and the centre too.", "In reality the 5f states of Pa are much changed by spin–orbit coupling and by correlation, which are left out, so their figures are only a rough guide.", "Densities of states are of both spins, and are converged to about 5%, except beside narrow peaks and in dips. Those at the Fermi level are averaged over about 0.1 eV, so beside a steep edge they take in its tail.", "The rest of the states lies in shells that aren't named, such as most elements' outer s, or in no orbital, as between the atoms. Most metals' empty p shells aren't projected on, so their neighbours' counts and shares take in part of that weight.", "The d shells of Ce and Pa are wide enough to take in part of the neighbours' states, so their weight in the filled states and at the Fermi level can be too high.", "These states are calculated without spin–orbit coupling, which would split Ce 4f and Se 4p.", "The remaining notes are on the crystal's structure and ground state.", "Few compounds of Pa have been made, so a missing competing phase is likelier than usual.", "r²SCAN leaves the 4f electron of trivalent Ce at the Fermi level, which can make an insulator a metal. A partly filled 4f shell has several states in r²SCAN, and a calculation can end in one that is up to 0.1 eV per atom above the lowest.", "A partly filled 5f shell has several states in r²SCAN, and a calculation can end in one that is up to 0.1 eV per atom above the lowest, with another gap and another ranking of the magnetic orders.", "r²SCAN puts the filled 5f levels of protactinium too high and the empty ones too low, which can close a gap.", "r²SCAN+rVV10 can give a metal moments that are too large, or that the real one lacks, and can choose the wrong order."], "caution": "The crystal's structure or ground state is in some doubt; see the notes after the results.", "structure": {"cell": {"a": 7.372, "b": 12.761, "c": 7.309, "beta": 109.71}, "sites": [["Na", "2a", 0, 0, 0], ["Na", "4g", 0, 0.3322, 0], ["Ce", "4h", 0, 0.1679, 0.5], ["Pa", "2d", 0, 0.5, 0.5], ["Se", "4i", 0.2538, 0, 0.7395], ["Se", "8j", 0.2439, 0.3381, 0.7429]], "relaxed_in": "r²SCAN+rVV10", "starting_structure": "a calculated one from the Alexandria database"}, "values": {"filled_shells": {"Ce 5d": {"electrons_per_atom": 1.8, "centre_eV": null, "lower_mark_eV": null, "upper_mark_eV": -2.0}, "Ce 4f": {"electrons_per_atom": 1.3, "centre_eV": -0.89, "lower_mark_eV": -2.7, "upper_mark_eV": -0.5}, "Pa 6d": {"electrons_per_atom": 2.3, "centre_eV": null, "lower_mark_eV": null, "upper_mark_eV": -2.9}, "Pa 5f": {"electrons_per_atom": 1.9, "centre_eV": -1.15, "lower_mark_eV": -3.6, "upper_mark_eV": -0.1}, "Se 4p": {"electrons_per_atom": 4.7, "centre_eV": -3.85, "lower_mark_eV": -4.9, "upper_mark_eV": -3.0}}, "states_at_the_fermi_level_per_eV_per_atom": 0.52, "mean_states_per_eV_per_atom_in_ranges_from_the_fermi_level": {"−1.5 to 0 eV": 0.22, "−0.3 to 0 eV": 0.28, "0 to 0.3 eV": 0.99, "0 to 1.5 eV": 2.02}, "shares_at_the_fermi_level_percent": {"Pa 5f": 31, "Ce 4f": 29, "Ce 5d": 21, "Pa 6d": 10, "Se 4p": 5, "the rest": 4}, "states_at_the_fermi_level_per_eV_per_atom_of_its_element": {"Ce 5d": 0.66, "Ce 4f": 0.9, "Pa 6d": 0.63, "Pa 5f": 1.97, "Se 4p": 0.048}}, "ground_state": {"method": "r²SCAN+rVV10", "program": "our DFT code", "energy_above_hull_meV_per_atom": 24, "magnetic_order": "antiferromagnetic"}, "notes_on_the_results": {"notes": ["Part of Ce 5d lies far down, among the s bands, which pull its lower mark down to −11.8 eV, and can pull its centre too, which comes out at −4.60 eV, so neither is given as a value.", "Part of Pa 6d lies far down, among the s bands, which pull its lower mark down to −13.8 eV, and can pull its centre too, which comes out at −5.27 eV, so neither is given as a value.", "Within 1.5 eV of the Fermi level the density of states, per eV and atom and averaged over about 0.1 eV, is highest (4.39) at +1.25 eV. It stays above half of that from +1.02 to +1.48 eV. Unaveraged, it is under 0.002, as in a gap or a very light band, from about −2.68 to −0.83 eV.", "The remaining notes are on the crystal's structure and ground state.", "The ground state's moments on protactinium are the spins alone, without the orbital moments that spin–orbit coupling brings. The real moments on protactinium, and their order, may be quite different, or they may vanish.", "Spin–orbit coupling takes the ground state's density of states at the Fermi level from 0.52 to 0.99 per eV per atom. So large a change may come from a sharp peak, and is then unreliable."]}, "run_times": {"this_property": ["Our DFT code, r²SCAN+rVV10 single point with density of states, with its SCF unconverged (24 atoms, 108 k-points, 605-point k-mesh for the density of states, spin-polarised): 15 min on 16 vCPUs (Intel Xeon).", "Our DFT code, r²SCAN+rVV10 single point with density of states, 2 runs (24 atoms, 605-point k-mesh for the density of states, spin-polarised): 38 min (108 k-points) and 41 min (324 k-points) on 32 vCPUs (Intel Xeon).", "Together these used 46 vCPU-hours."]}}